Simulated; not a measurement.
{"title": "SiHCl₃(g) → SiHCl₂* + Cl*, at the two atoms of one dimer (bare Si and bare Ge) on otherwise H-covered Si(001)-2×1", "sort": "dissociative adsorption", "process": "epitaxy on Si from the vapour, or its doping, pretreatment or contamination", "equation": "SiHCl₃(g) → SiHCl₂* + Cl*", "surface": "H-covered Si(001)-2×1: rows of dimers, eight to a cell. Each dangling bond bears H, except at the reacting site. The site is the two atoms of one dimer (Si and Ge), which are bare. What it costs to uncover a site isn't counted. In the equation, * marks a group on the surface.", "molecules": ["trichlorosilane"], "series": [{"series": "dissociative adsorption, as the site's atoms change (reaction: SiHCl₃(g) → SiHCl₂* + Cl*; crystal: Si; face: (001)-2×1; cover of the other sites: H; site: the two atoms of one dimer)", "what_changes": "the site's atoms", "here": "at the two atoms of one dimer (bare Si and bare Ge)"}, {"series": "dissociative adsorption, as the reaction changes (crystal: Si; face: (001)-2×1; cover of the other sites: H; at the two atoms of one dimer (bare Si and bare Ge))", "what_changes": "the reaction", "here": "SiHCl₃(g) → SiHCl₂* + Cl*"}, {"series": "dissociative adsorption, as the crystal changes (reaction: SiHCl₃(g) → SiHCl₂* + Cl*; face: (001)-2×1; cover of the other sites: H; strain: that of growth on Si; at the two atoms of one dimer (bare Si and bare Ge))", "what_changes": "the crystal", "here": "Si"}, {"series": "dissociative adsorption, as the face changes (reaction: SiHCl₃(g) → SiHCl₂* + Cl*; crystal: Si; cover of the other sites: H; site's atoms: Si and Ge)", "what_changes": "the face", "here": "(001)-2×1, at the two atoms of one dimer (bare Si and bare Ge)"}, {"series": "dissociative adsorption, as the site changes (reaction: SiHCl₃(g) → SiHCl₂* + Cl*; crystal: Si; face: (001)-2×1; cover of the other sites: H; site's atoms: Si and Ge)", "what_changes": "the site", "here": "at the two atoms of one dimer (bare Si and bare Ge)"}], "method": {"slab": "The slab has 7 atomic layers, and was built at the bulk's r²SCAN+rVV10 lattice constants. Its lowest two layers are held, as is the underside's ending of H. The top's reconstruction and cover were chosen, and weren't tested against others. For this record DFT relaxed all but the 64 held atoms of the slab's 158 (GeSi₁₁₁H₄₆), in a periodic cell of 15.37 by 15.37 Å at 90° (2.36 nm²) that is 27.5 Å high.", "dft": "Plane-wave PAW DFT in our DFT code, with a cutoff of 510 eV (around which the plane waves fade out), the single k-point (0.25, 0.25), Gaussian smearing of 0.02 eV and a dipole correction. Each gas is one molecule in a box, at the same cutoff. Structures were converged on r²SCAN+rVV10's own forces, to 0.03 eV/Å unless a doubt says otherwise, by our optimiser, in which a learned potential only chooses the next point. Each energy is then a single point with a search for lower electronic states, magnetic ones included. The values in HSE06-D3(BJ), rev-vdW-DF2, RPBE and ωB97M-V are such single points on r²SCAN+rVV10's structures, and not those methods' own minima or saddles. RPBE has no dispersion term, so can put a state that dispersion binds, as it does a large adsorbed molecule, far too high.", "search": "Paths were searched with the potential PET-MAD (PET-MAD-S 1.6, learned from r²SCAN without spin), with D3(BJ) added. From 2 choices of reacting atoms it relaxed 110 poses with the bonds half made, tried to climb from 17 of them to saddles, and drove the bonds from 10 other starts, and found 10 paths, repeats included. The choices were of these sorts: SiHCl₂ goes to the Si atom and Cl to the Ge atom; SiHCl₂ goes to the Ge atom and Cl to the Si atom. 4 of the lowest paths were then tried in DFT. The record gives one that runs downhill from the gas if there is one, and otherwise the lowest, preferring those without side reactions. Each saddle has a negative curvature in DFT, and was followed down on both sides. A lower path, or another reaction altogether, may exist. Any barrier between the gas and the path's start wasn't searched for in DFT.", "zero_point_terms": "They are harmonic, from the vibrations of 11 atoms at and around the reacting bonds, with all the others held. Each is for r²SCAN+rVV10's own states, and needn't suit a method whose value is between others.", "warnings": "The optimiser's points go through the program's interface for dynamics, which can warn of a trajectory's energy whenever the search jumps to an unrelated structure. A real change of electronic state at a given structure shows against its single point, and is then listed as a doubt."}, "known_errors": ["This sort of step missed our check against measurements. Against 3 measured activation energies of hydrides' and HCl's sticking on Si(001) and Ge(001), with zero-point terms added and the lowest of our mechanisms for each, r²SCAN+rVV10 was off by 0.33 eV on average (98% of their mean size), and too low in each. On the same structures the error was 0.26 eV (77%) in HSE06-D3(BJ), 0.21 eV (62%) in rev-vdW-DF2, 0.19 eV (57%) in RPBE. An apparent activation energy of sticking is only a rough measure of the saddle's energy from the gas.", "In 94 random steps of this kind, a second search with two to four times the tries found a path more than 0.1 eV lower, or one with no barrier, in 6, where barriers averaged 1.0 eV. Six slower ones hadn't ended, and neither search can find a mechanism that wasn't among its routes.", "On our structures, mostly of non-metals, VASP's single points repeated 133 of r²SCAN+rVV10's barriers to 0.008 eV on average (1% of their mean size), and 159 reaction energies to 0.012 eV (1%). A finer k-mesh moved such values by under 0.01 eV on average (under 1%), and by 0.17 eV at most.", "Energies are electronic ones, extrapolated to no smearing, with no zero-point, thermal or entropy terms and no spin–orbit coupling. They hold for this slab and coverage, and the slab's size wasn't varied for this case."], "reacting_bonds": {"site_and_mechanism": "SiHCl₂ goes to the Ge atom and Cl to the Si atom", "bonds_to_form": ["Si159–Ge12", "Cl160–Si11"], "bonds_to_break": ["Si159–Cl160"]}, "outcome": "One saddle was found on the path.", "values": [{"quantity": "barrier", "definition": "The energy of the saddle less that of the path's start.", "eV": {"r²SCAN+rVV10": 0.23, "HSE06-D3(BJ)": 0.21, "rev-vdW-DF2": 0.27, "RPBE": 0.35, "ωB97M-V": 0.28}, "agreement": "The slab's 4 methods with dispersion span 0.07 eV, or 30% of r²SCAN+rVV10's value.", "zero_point_term_to_add_eV": {"r²SCAN+rVV10": -0.01}}, {"quantity": "saddle's energy from the gas", "definition": "The energy of the saddle less that of the reactants apart. It's negative where the saddle lies below the gas's level.", "eV": {"r²SCAN+rVV10": -0.17, "HSE06-D3(BJ)": -0.33, "rev-vdW-DF2": -0.12, "RPBE": 0.51, "ωB97M-V": -0.25}, "agreement": "The slab's 4 methods with dispersion agree on the sign, and span 0.21 eV, or 124% of r²SCAN+rVV10's value. RPBE, without dispersion, has the opposite sign to r²SCAN+rVV10.", "zero_point_term_to_add_eV": {"r²SCAN+rVV10": 0.0}}, {"quantity": "reverse barrier", "definition": "The energy of the saddle less that of the path's end.", "eV": {"r²SCAN+rVV10": 2.02, "HSE06-D3(BJ)": 2.07, "rev-vdW-DF2": 1.85, "RPBE": 1.73, "ωB97M-V": 2.11}, "agreement": "The slab's 4 methods with dispersion span 0.26 eV, or 13% of r²SCAN+rVV10's value.", "zero_point_term_to_add_eV": {"r²SCAN+rVV10": -0.02}}, {"quantity": "largest rise", "definition": "Each method's own largest rise from one state to a later one, between the reactants and the products, among the states that it calculated. In r²SCAN+rVV10 it's from the path's start to the saddle.", "eV": {"r²SCAN+rVV10": 0.23, "HSE06-D3(BJ)": 0.21, "rev-vdW-DF2": 0.27, "RPBE": 0.51, "ωB97M-V": 0.28}, "agreement": "The slab's 4 methods with dispersion span 0.07 eV, or 30% of r²SCAN+rVV10's value.", "zero_point_term_to_add_eV": {"r²SCAN+rVV10": -0.01}}, {"quantity": "adsorption energy", "definition": "The energy of the path's start less that of the reactants apart. It's negative where the gas binds, before it reacts. Only places near the reacting sites were searched.", "eV": {"r²SCAN+rVV10": -0.39, "HSE06-D3(BJ)": -0.54, "rev-vdW-DF2": -0.39, "RPBE": 0.16, "ωB97M-V": -0.52}, "agreement": "The slab's 4 methods with dispersion agree on the sign, and span 0.15 eV, or 38% of r²SCAN+rVV10's value. RPBE, without dispersion, has the opposite sign to r²SCAN+rVV10.", "zero_point_term_to_add_eV": {"r²SCAN+rVV10": 0.01}}, {"quantity": "reaction energy", "definition": "The energy of the path's end less that of the reactants apart. It's negative where the step releases energy. The product is the minimum in which this path ends, and may not be the lowest.", "eV": {"r²SCAN+rVV10": -2.19, "HSE06-D3(BJ)": -2.4, "rev-vdW-DF2": -1.97, "RPBE": -1.22, "ωB97M-V": -2.35}, "agreement": "The slab's 4 methods with dispersion agree on the sign, and span 0.43 eV, or 20% of r²SCAN+rVV10's value. RPBE, without dispersion, has the same sign as r²SCAN+rVV10.", "zero_point_term_to_add_eV": {"r²SCAN+rVV10": 0.02}}, {"quantity": "reaction energy to the lowest product found", "definition": "The same equation's energy, to the lowest product of a separate search over sites and conformers, which a learned potential proposed and DFT relaxed. No path to that product was calculated. This case's series take this value. Its route or site, before it relaxed: SiHCl₂ goes to the Ge atom and Cl to the Si atom. In it Si11 is bonded to Cl160, Si27, Si23 and Ge12; Ge12 is bonded to Si159, Si28, Si24 and Si11; Si159 is bonded to H163, Cl161, Cl162 and Ge12; Cl160 is bonded to Si11.", "eV": {"r²SCAN+rVV10": -2.25, "HSE06-D3(BJ)": -2.48, "rev-vdW-DF2": -2.04, "RPBE": -1.19, "ωB97M-V": -2.44}, "agreement": "The slab's 4 methods with dispersion agree on the sign, and span 0.44 eV, or 20% of r²SCAN+rVV10's value. RPBE, without dispersion, has the same sign as r²SCAN+rVV10."}], "rate_constants": {"about": "log₁₀ of rates in s⁻¹ over one saddle at one site, by harmonic transition-state theory. Each takes its method's energies, and r²SCAN+rVV10's quantum vibrations of the atoms that the zero-point terms cover, with those under 50 cm⁻¹ raised to that. The spread is that of the methods with dispersion. It isn't the whole error, since tunnelling, other paths, anharmonic motion and the other atoms' entropy are left out. None is given where a barrier is too low for the theory, or from a molecule that the method binds by under 3kT. They haven't been checked against measurements, and aren't rates of growth or etching.", "tables": [{"of": "From the gas over the saddle. It's for a free site and an ideal gas at 1 Torr, and holds while adsorbed molecules mostly desorb again. None is given where they would mostly fill the site.", "rates": [{"celsius": 400, "log10_per_second": {"r²SCAN+rVV10": 1.7, "HSE06-D3(BJ)": 2.9, "rev-vdW-DF2": 1.3, "RPBE": -3.4, "ωB97M-V": 2.3}, "spread_in_decades": 1.6}, {"celsius": 600, "log10_per_second": {"r²SCAN+rVV10": 1.6, "HSE06-D3(BJ)": 2.5, "rev-vdW-DF2": 1.3, "RPBE": -2.3, "ωB97M-V": 2.0}, "spread_in_decades": 1.2}, {"celsius": 800, "log10_per_second": {"r²SCAN+rVV10": 1.6, "HSE06-D3(BJ)": 2.3, "rev-vdW-DF2": 1.4, "RPBE": -1.6, "ωB97M-V": 2.0}, "spread_in_decades": 0.9}, {"celsius": 1000, "log10_per_second": {"r²SCAN+rVV10": 1.6, "HSE06-D3(BJ)": 2.2, "rev-vdW-DF2": 1.4, "RPBE": -1.1, "ωB97M-V": 1.9}, "spread_in_decades": 0.8}]}, {"of": "From the path's start over the saddle. The molecule can desorb instead, so this doesn't rank gases by how readily they react.", "rates": [{"celsius": 400, "log10_per_second": {"r²SCAN+rVV10": 10.0, "HSE06-D3(BJ)": 10.1, "rev-vdW-DF2": 9.7, "RPBE": null, "ωB97M-V": 9.6}, "spread_in_decades": 0.5}, {"celsius": 600, "log10_per_second": {"r²SCAN+rVV10": 10.4, "HSE06-D3(BJ)": 10.5, "rev-vdW-DF2": 10.1, "RPBE": null, "ωB97M-V": 10.1}, "spread_in_decades": 0.4}, {"celsius": 800, "log10_per_second": {"r²SCAN+rVV10": 10.6, "HSE06-D3(BJ)": 10.7, "rev-vdW-DF2": 10.4, "RPBE": null, "ωB97M-V": 10.4}, "spread_in_decades": 0.3}, {"celsius": 1000, "log10_per_second": {"r²SCAN+rVV10": 10.8, "HSE06-D3(BJ)": 10.8, "rev-vdW-DF2": 10.6, "RPBE": null, "ωB97M-V": 10.6}, "spread_in_decades": 0.2}]}, {"of": "Backwards from the path's end over the saddle.", "rates": [{"celsius": 400, "log10_per_second": {"r²SCAN+rVV10": -2.4, "HSE06-D3(BJ)": -2.8, "rev-vdW-DF2": -1.2, "RPBE": -0.3, "ωB97M-V": -3.1}, "spread_in_decades": 1.9}, {"celsius": 600, "log10_per_second": {"r²SCAN+rVV10": 1.0, "HSE06-D3(BJ)": 0.7, "rev-vdW-DF2": 2.0, "RPBE": 2.7, "ωB97M-V": 0.5}, "spread_in_decades": 1.5}, {"celsius": 800, "log10_per_second": {"r²SCAN+rVV10": 3.2, "HSE06-D3(BJ)": 3.0, "rev-vdW-DF2": 4.0, "RPBE": 4.6, "ωB97M-V": 2.8}, "spread_in_decades": 1.2}, {"celsius": 1000, "log10_per_second": {"r²SCAN+rVV10": 4.7, "HSE06-D3(BJ)": 4.5, "rev-vdW-DF2": 5.3, "RPBE": 5.8, "ωB97M-V": 4.3}, "spread_in_decades": 1.0}]}]}, "notes": ["HSE06-D3(BJ)'s values are less sure, since the program warned of the surface before the step and the path's start (dispersion reference change)."], "states": {"about": "All of these are r²SCAN+rVV10's, unless a key names another method. An atom's number is its place in the cell, and a bonded neighbour is any atom within about 1.3 times the sum of the covalent radii, which at a saddle can be a mere contact. Energies count from the surface before the step, with any arriving gas far away. An imaginary wavenumber is from DFT's curvature along a direction that the optimiser's model gave, so its size is a lower limit. Stiff vibrations are the harmonic ones above 1300 cm⁻¹, of the atoms around the reacting bonds alone. Bader's charges are left out where their basins were doubtful, and on a slab with covalent bonds between like atoms, where their signs can mislead. Löwdin's are on another scale, and are too positive by the electrons that their orbitals miss, as their mean shows. A slab's gap and edges are those of the whole thin slab at its k-points, surface states and underside included, so they aren't the material's own. Those points omit Γ, so they can overstate even the slab's gap, and serve only to compare states. Where a molecule has no bound empty level, its LUMO is a state of its box. The dipole is the whole cell's, and is positive where its positive end is on top.", "in_order": [{"state": "the surface before the step", "is": "a minimum", "bonded_neighbours_Å": {"Si11": "Si23 2.33, Si27 2.33, Ge12 2.40", "Ge12": "Si11 2.40, Si24 2.46, Si28 2.46"}, "loewdin_charges_e": {"Si11": 0.26, "Ge12": -0.19, "mean of all atoms": 0.04}, "gap_eV": {"r²SCAN+rVV10": 1.22, "HSE06-D3(BJ)": 1.63}, "band_edges_from_the_vacuum_eV": {"r²SCAN+rVV10": {"highest_filled": -5.27, "lowest_empty": -4.05}, "HSE06-D3(BJ)": {"highest_filled": -5.46, "lowest_empty": -3.83}}, "dipole_e_Å": 0.15}, {"state": "the arriving gas", "is": "a molecule of SiHCl₃", "lengths_Å": {"Si159–Cl160": 2.03}, "stiff_vibrations_per_cm": [2303], "bonded_neighbours_Å": {"Si159": "H163 1.47, Cl162 2.03, Cl160 2.03, Cl161 2.03", "Cl160": "Si159 2.03"}, "loewdin_charges_e": {"Si159": 1.09, "Cl160": -0.22, "mean of all atoms": 0.07}, "homo_lumo_gap_eV": {"r²SCAN+rVV10": 7.45, "HSE06-D3(BJ)": 8.21}}, {"state": "the path's start", "is": "a minimum", "energy_eV": -0.39, "lengths_Å": {"Si159–Ge12": 3.95, "Cl160–Si11": 2.92, "Si159–Cl160": 2.06}, "stiff_vibrations_per_cm": [2314], "bonded_neighbours_Å": {"Si11": "Si23 2.33, Si27 2.33, Ge12 2.43", "Ge12": "Si11 2.43, Si24 2.46, Si28 2.46", "Si159": "H163 1.46, Cl161 2.02, Cl162 2.03, Cl160 2.06", "Cl160": "Si159 2.06"}, "loewdin_charges_e": {"Si11": 0.26, "Ge12": -0.24, "Si159": 1.07, "Cl160": -0.17, "mean of all atoms": 0.04}, "gap_eV": {"r²SCAN+rVV10": 1.44, "HSE06-D3(BJ)": 1.85}, "dipole_e_Å": 0.34}, {"state": "the saddle", "is": "a saddle", "energy_eV": -0.17, "lengths_Å": {"Si159–Ge12": 3.01, "Cl160–Si11": 2.38, "Si159–Cl160": 2.18}, "angles_deg": {"Cl160–Si159–Ge12": 82, "Si159–Cl160–Si11": 103}, "imaginary_wavenumber_per_cm": 85, "stiff_vibrations_per_cm": [2294], "bonded_neighbours_Å": {"Si11": "Si27 2.33, Si23 2.34, Cl160 2.38, Ge12 2.42", "Ge12": "Si11 2.42, Si24 2.43, Si28 2.43", "Si159": "H163 1.46, Cl161 2.03, Cl162 2.07, Cl160 2.18", "Cl160": "Si159 2.18, Si11 2.38"}, "loewdin_charges_e": {"Si11": 0.28, "Ge12": -0.27, "Si159": 0.98, "Cl160": -0.07, "mean of all atoms": 0.04}, "gap_eV": {"r²SCAN+rVV10": 1.76, "HSE06-D3(BJ)": 2.18}, "dipole_e_Å": 0.13}, {"state": "the path's end", "is": "a minimum", "energy_eV": -2.19, "lengths_Å": {"Si159–Ge12": 2.38, "Cl160–Si11": 2.08, "Si159–Cl160": 4.44}, "stiff_vibrations_per_cm": [2216], "bonded_neighbours_Å": {"Si11": "Cl160 2.08, Si23 2.35, Si27 2.35, Ge12 2.46", "Ge12": "Si159 2.38, Si28 2.40, Si24 2.40, Si11 2.46", "Si159": "H163 1.48, Cl162 2.05, Cl161 2.06, Ge12 2.38", "Cl160": "Si11 2.08"}, "loewdin_charges_e": {"Si11": 0.41, "Ge12": -0.15, "Si159": 0.82, "Cl160": -0.23, "mean of all atoms": 0.04}, "gap_eV": {"r²SCAN+rVV10": 1.97, "HSE06-D3(BJ)": 2.42}, "dipole_e_Å": -0.06}]}, "structures": {"about": "Positions in Å of the reacting groups and the atoms that hold them, with the vacuum along +z. The slab is periodic in its plane, so two bonded atoms may be printed a cell apart. The minima and saddles are r²SCAN+rVV10's.", "the path's start": "Si11 8.72 7.69 14.61; Ge12 11.03 7.68 15.36; Si23 7.79 5.73 13.74; Si24 11.42 5.82 13.80; Si27 7.79 9.64 13.75; Si28 11.42 9.55 13.81; Si159 8.60 7.64 18.48; Cl160 7.12 7.67 17.05; Cl161 9.49 9.45 18.53; Cl162 7.71 7.25 20.26; H163 9.55 6.58 18.14", "the saddle": "Si11 8.60 7.69 14.71; Ge12 10.96 7.68 15.26; Si23 7.78 5.72 13.74; Si24 11.43 5.80 13.79; Si27 7.78 9.65 13.75; Si28 11.43 9.58 13.81; Si159 9.87 7.42 18.05; Cl160 7.97 7.63 17.00; Cl161 10.80 9.19 18.39; Cl162 8.98 7.03 19.88; H163 10.56 6.15 17.79", "the path's end": "Si11 8.36 7.69 14.96; Ge12 10.82 7.69 15.03; Si23 7.79 5.75 13.75; Si24 11.43 5.75 13.76; Si27 7.79 9.63 13.75; Si28 11.42 9.64 13.77; Si159 11.92 7.68 17.13; Cl160 7.49 7.68 16.85; Cl161 13.23 9.27 17.18; Cl162 10.66 7.84 18.73; H163 12.74 6.46 17.33"}, "run_times": ["relaxations with the learned potential PET-MAD and D3(BJ) (158 atoms): 25 s on 8 vCPUs (Intel Xeon).", "r²SCAN+rVV10 relaxation in our DFT code, with the learned potential PET-MAD choosing the steps, 9 runs (158 to 163 atoms): 40 to 100 s each on 16 vCPUs (AMD EPYC).", "r²SCAN+rVV10 single point in our DFT code, with a search for lower electronic states, 12 runs (158 to 163 atoms): 86 to 229 s each on 16 vCPUs (AMD EPYC, AMD EPYC 9755).", "search for the step's paths with the learned potential PET-MAD and D3(BJ) (163 atoms): 1,283 s on 16 vCPUs (Intel Xeon).", "r²SCAN+rVV10 relaxation of a molecule in our DFT code, with the learned potential PET-MAD choosing the steps (5 atoms): 15 s on 8 vCPUs (AMD EPYC).", "r²SCAN+rVV10 single point of a molecule in our DFT code, with a search for lower electronic states (5 atoms): 18 s on 8 vCPUs (AMD EPYC).", "r²SCAN+rVV10 search for saddles and their ends in our DFT code, with the learned potential PET-MAD choosing the steps (163 atoms): 1,141 s on 16 vCPUs (AMD EPYC).", "search for the lowest product with the learned potential PET-MAD and D3(BJ) (163 atoms): 233 s on 16 vCPUs (Intel Xeon).", "rev-vdW-DF2 single point in our DFT code, with a search for lower electronic states, 2 runs (158 to 163 atoms): 63 to 194 s each on 16 vCPUs (AMD EPYC, AMD EPYC 9755).", "RPBE single point in our DFT code, with a search for lower electronic states, 2 runs (158 to 163 atoms): 65 to 123 s each on 16 vCPUs (AMD EPYC, AMD EPYC 9755).", "HSE06-D3(BJ) single point in our DFT code, with a search for lower electronic states (163 atoms): 24 s on one H100.", "ωB97M-V single point in our DFT code, with a search for lower electronic states (163 atoms): 82 s on one H100.", "rev-vdW-DF2 single point of a molecule in our DFT code, with a search for lower electronic states (5 atoms): 12 s on 8 vCPUs (AMD EPYC).", "RPBE single point of a molecule in our DFT code, with a search for lower electronic states (5 atoms): 7 s on 8 vCPUs (AMD EPYC).", "HSE06-D3(BJ) single point of a molecule in our DFT code, with a search for lower electronic states (5 atoms): 16 s on 8 vCPUs (AMD EPYC).", "ωB97M-V single point of a molecule in our DFT code, with a search for lower electronic states (5 atoms): 86 s on 8 vCPUs (AMD EPYC).", "HSE06-D3(BJ) single point in our DFT code, with a search for lower electronic states (158 atoms): 22 s on one H200.", "ωB97M-V single point in our DFT code, with a search for lower electronic states (158 atoms): 79 s on one H200.", "rev-vdW-DF2 single points on 3 structures in our DFT code, with a search for lower electronic states (163 atoms): 297 s on 16 vCPUs (AMD EPYC).", "RPBE single points on 3 structures in our DFT code, with a search for lower electronic states (163 atoms): 165 s on 16 vCPUs (AMD EPYC).", "HSE06-D3(BJ) single points on 3 structures in our DFT code, with a search for lower electronic states (163 atoms): 73 s on one H200.", "ωB97M-V single points on 3 structures in our DFT code, with a search for lower electronic states (163 atoms): 251 s on one H200.", "r²SCAN+rVV10 force constants by finite differences in our DFT code, 4 runs (158 to 163 atoms): 364 to 802 s each on 16 vCPUs (AMD EPYC).", "r²SCAN+rVV10 force constants by finite differences in our DFT code (5 atoms): 65 s on 8 vCPUs (AMD EPYC)."]}